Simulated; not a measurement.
{"formula": "CoMnAlO4", "space_group": "P4_122", "property": "effective masses", "method": {"name": "r²SCAN+U without spin–orbit coupling or phonons, as the bare bands' conductivity masses, averaged over each edge's carriers at 300 K", "program": "The DFT code and BoltzTraP2 26.3.1"}, "notes": ["A carrier's mass is the harmonic mean over directions.", "The distance to the next band is the least at one k-point, among the states within 0.1 eV of the edge.", "The masses are averaged over magnetic domains.", "The moments are held in their order, which a real crystal may have lost at 300 K. Another order, even of nearly the same energy, can halve or double a heavy mass.", "Values are capped at 50 mₑ. A heavier mass is only rough, and the interpolation's noise can make it far too light.", "These masses can depend strongly on the U, and with the same U two codes differed by a quarter in one of our tests. Real carriers in such a crystal may hop as small polarons, which are left out.", "The remaining notes are on the crystal's structure and ground state.", "In our tests on oxides, the gap in r²SCAN with a U missed measured ones by 0.5 eV on average, and was about as often too wide as too narrow.", "r²SCAN+U can choose the wrong magnetic order, or give one to a crystal that really has none."], "caution": "Some of these results are doubtful; see the notes after them.", "structure": {"cell": {"a": 5.792, "c": 8.208}, "sites": [["Co", "4a", 0, 0.2539, 0], ["Mn", "4c", 0.2453, 0.2453, 0.375], ["Al", "4b", 0.5, 0.2532, 0], ["O", "8d", 0.0365, 0.2535, 0.7654], ["O", "8d", 0.254, 0.4727, 0.9829]], "relaxed_in": "r²SCAN+U (U = 2.3 eV on Co and 1.7 eV on Mn)", "starting_structure": "a calculated one from the Open Quantum Materials Database"}, "values": {"electron_mass_mₑ": 2.2, "electron_masses_by_direction_mₑ": {"in the ab plane": 1.5, "along c": "over 50"}, "electron_density_of_states_mass_mₑ": 4.3, "effective_density_of_conduction_states_at_300_K_per_cm3": 2.2e+20, "distance_to_the_next_conduction_band_of_its_spin_eV": 0.0, "hole_mass_mₑ": 7.2, "hole_masses_by_direction_mₑ": {"in the ab plane": 5.9, "along c": 13}, "hole_density_of_states_mass_mₑ": 6.4, "effective_density_of_valence_states_at_300_K_per_cm3": 4.1e+20, "distance_to_the_next_valence_band_of_its_spin_eV": 0.0}, "ground_state": {"method": "r²SCAN+U", "program": "dft", "energy_above_hull_meV_per_atom": 68, "magnetic_order": "antiferromagnetic"}, "notes_on_the_results": {"notes": ["Electrons: 1.48 mₑ in the ab plane and 80 along c, with a harmonic mean of 2.19. Their density-of-states mass, with all bands and valleys, is 4.32 mₑ. At the edge's own wavevector, the next band of its spin lies 0.02 eV higher. Among the states within 0.1 eV of the edge, that vertical distance falls to zero.", "The magnetic cell is twice as large as the crystal's primitive cell. That folds the bands, so the next band can be the same one, brought from another wavevector."], "on_the_method": {"known_error": "We have no test on magnets or on bands as narrow as its holes', whose masses depend strongly on the functional and the U, and whose real carriers often hop as small polarons."}}, "run_times": {"this_property": ["r²SCAN+U single point with band energies, 9 runs (56 atoms, 96 k-points, spin-polarised): from 4.2 min (bands at 33 k-points) to 14 min (bands at 160 k-points) on 16 vCPUs (AMD EPYC), summing to 71 min.", "BoltzTraP2, band interpolation and Boltzmann transport (8 atoms, 42 bands, 476 irreducible k-points): 13 s on 4 vCPUs (AMD EPYC).", "Together these used 19 vCPU-hours."]}}